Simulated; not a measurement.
{"film": "amorphous In–Ga–Zn oxide (In:Ga:Zn = 5:1:3)", "defect": "one added H", "method": "Plane-wave PAW DFT in VASP 6.6.1, with the potentials In_d, Ga_d_GW, Zn, O and H, at 450 eV, in a periodic amorphous cell of about 72 metal atoms, made self-consistent at the one k-point (¼, ¼, ¼). Each run begins with a rough one in PBEsol, which in a charged cell gives a BRMIX warning, as it starts from neutral atoms. Every run is a single point at a structure that r²SCAN relaxed in our DFT code, in a cell that a learned potential had quenched. A defect's structure is a minimum from a search about one site. It needn't be the lowest there, nor its charge the stable one. The cell has one defect for about 100 O, and a uniform background cancels any charge. Its O are matched to the perfect film's by the least movement, which also names any vacant site, and a distance from the defect is from the nearest of that site and its H. r²SCAN and LAK are meta-GGAs, and HSE06 is a screened hybrid. A shift is a core electron's binding energy, as XPS sees it, less its element's mean in the perfect cell. An initial-state shift has no hole, and is that of the depth of r²SCAN's 1s level, for the metals too. A shift with the hole comes from the cost in total energy of taking an electron from one atom's O 1s, In 3d, Ga 2p or Zn 2p shell and out of the cell, while the valence electrons relax, without spin, and the atoms and the other core electrons are held. That cost less the 1s level's depth is set against its mean over eight O, or two atoms of that metal, drawn at random from the perfect cell, and the difference is added to the initial-state shift. A defect's cell is aligned with the perfect one on the levels of the half of the atoms that lie furthest from the defect. The atoms described are any hydroxyl's O, the nearest metal to any H on metal and, where electrons are trapped, the nearby metal or pair of metals whose spheres gain most s electrons in r²SCAN. Beside an H, those must also match the metals that hold the electrons in our DFT code. If that leaves no O or no metal, the most changed one is added, which is that within 4 Å whose 1s level the defect moves most, up or down. In, Ga and Zn count as bonded to O within 2.65, 2.35 and 2.5 Å, and to H within 2.45, 2.2 and 2.25, and H to O within 1.3.", "film's_making": "The film is modelled by 6 cubic, periodic and stoichiometric cells of 168 atoms, with no surface and no hydrogen of their own. A learned potential cooled each from a melt, at 10 K/ps from 1,900 to 700 K, at no pressure. 2 more of this film's cells were dropped for beginning to crystallise. r²SCAN relaxed the cells to zero pressure, though a cube keeps a shear stress of about 1 GPa, and aged them: it put a vacancy (neutral, and +2) or a proton at each O, or a hydride beside each metal atom, relaxed, undid that and relaxed again, and kept any form that was over 0.04 eV lower with no O–O or metal–metal bond. A wider search can still find lower ones. A sputtered or ALD film isn't made so, and its structure may differ.", "known_errors": "An initial-state shift can have the wrong sign beside a defect: in our first 450 or so defects, r²SCAN's hole added 0.4 to 1.0 eV at a hydroxyl, and took 0.3 to 1.0 eV from a metal with trapped electrons, 0.2 ± 0.1 from a hydride's metal and 0.1 ± 0.2 from an O beside a vacancy. Beside a charged defect that was alone, with no free carriers, the shifts would be roughly 0.2 eV higher for each positive charge and lower for each negative one, which can be 100% of them, and that isn't added. The few drawn atoms leave the zero of the shifts with a hole unsure by about 0.04 eV, or 8% of a shift of 0.5 eV. In five defects' cells, a cutoff of 600 eV or four k-points moved r²SCAN's shifts by at most 0.01 eV, or 2% of their mean size. Between gases, such shifts were within about 5% of those of PySCF with all electrons, though each metal had only two or three gases. No larger cell was tried, and no second code has repeated a film.", "lab_check": "Against hydroxyls' measured O 1s shifts in eight crystalline hydroxides and oxyhydroxides, r²SCAN's were 14% (0.16 eV) off on average, mostly too small, which passes our bar of 25%. LAK's and HSE06's were 12% off. In amorphous InGaZnO₄, ZnGa₂O₄ and ZnAl₂O₄, seven separations of O 1s from a metal's line, less the same in that metal's own oxide, were 92% (0.23 eV) off in r²SCAN, which misses that bar, though the sources themselves scatter by 0.1 to 0.3 eV. The shifts of metal–metal bonds in GaSe and InSe had the right sign and were 33% too small, but are too few for a test. No shift at a vacancy or a hydride was checked.", "series": "XPS shifts: added H atoms in amorphous In–Ga–Zn oxide (In:Ga:Zn = 5:1:3)", "cell": {"name": "cell 2, site 151", "atoms_with_no_defect": "In40 Ga8 Zn24 O96", "side_Å": 12.97, "film's_density_g/cm³": 6.31}, "charge": "−1", "hydrogen_is": "a hydroxyl", "atoms_within_4_Å_of_the_defect_or_described_below,_by_their_numbers_in_this_cell,_xyz_in_Å": "H 168: 0.00 0.00 0.00; O 145: 0.60 -0.81 0.04; O 85: -0.96 1.15 -0.49; O 109: -2.08 -1.41 0.14; Zn 67: -0.44 -2.49 0.02; Zn 51: 2.27 -0.74 0.96; Zn 64: 1.53 -1.09 -1.84; In 1: 0.14 1.97 -2.06; In 36: -2.39 -0.16 -1.62; Ga 47: -1.63 2.32 0.82; O 79: 1.79 2.28 -0.70; O 122: 3.14 -0.36 -0.75; O 136: 0.90 0.26 -3.14; O 151: 0.45 -2.87 -1.74; O 125: -2.61 1.14 1.85; In 22: -2.30 -0.98 2.42; O 144: -0.28 3.25 1.65; Ga 40: 3.42 1.46 -0.62; O 81: -1.59 -1.42 -3.13; O 78: 2.68 -0.01 2.69; Zn 50: 1.11 3.78 0.29; In 17: -0.09 -2.64 3.05", "about_this_form": ["Its H is bonded as at charge +1, and metals nearby trap the two further electrons. Except in Ga-rich films with no In, such forms nearly always lie over their site's form at +1 in HSE06, even with the Fermi level at the conduction edge.", "The film doesn't go back once this defect is undone, so its changes include a lasting rearrangement."], "atoms": [{"line": "O 1s of atom 145", "is": "a hydroxyl's O", "neighbours_(and_how_many_O_each_metal_has)": "Zn at 1.91 Å (4 O), Zn at 1.97 Å (4 O), Zn at 2.12 Å (5 O); H at 1.007 Å", "from_the_defect_Å": 1.01, "in_the_perfect_film": "Zn at 1.93 Å (4 O), Zn at 2.11 Å (4 O), In at 2.18 Å (6 O), In at 2.20 Å (6 O)", "moved_from_there_Å": 2.16, "initial-state_shift_in_r²SCAN_eV": 0.23, "of_which_the_change_from_the_perfect_film_eV": -0.05, "shift_with_the_hole_eV": {"r²SCAN": 0.93, "LAK": 0.99, "HSE06": 0.9}}, {"line": "In 3d of atom 17", "is": "a metal with a share of the trapped electrons", "neighbours": "O at 2.14, 2.18 and 2.20 Å; nearest metal In at 2.84 Å", "from_the_defect_Å": 4.04, "in_the_perfect_film": "O at 2.13, 2.18, 2.18, 2.19, 2.24 and 2.34 Å; nearest metal Zn at 3.05 Å", "moved_from_there_Å": 1.05, "s_electrons_gained_in_r²SCAN": 0.2, "initial-state_shift_in_r²SCAN_eV": 0.6, "of_which_the_change_from_the_perfect_film_eV": 0.45, "shift_with_the_hole_eV": {"r²SCAN": 0.02, "LAK": 0.04, "HSE06": 0.0}}, {"line": "In 3d of atom 22", "is": "a metal with a share of the trapped electrons", "neighbours": "O at 2.16, 2.21, 2.33, 2.34 and 2.46 Å; nearest metal In at 2.84 Å", "from_the_defect_Å": 3.48, "in_the_perfect_film": "O at 2.12, 2.20, 2.20, 2.26, 2.30 and 2.44 Å; nearest metal Ga at 3.08 Å", "moved_from_there_Å": 0.14, "s_electrons_gained_in_r²SCAN": 0.11, "initial-state_shift_in_r²SCAN_eV": 0.47, "of_which_the_change_from_the_perfect_film_eV": 0.1, "shift_with_the_hole_eV": {"r²SCAN": -0.07, "LAK": -0.06, "HSE06": -0.12}}], "other_atoms_within_4_Å": {"columns": "the atom (and its neighbours), its distance from the defect in Å, its initial-state shift in r²SCAN, and the change in that from the perfect film, in eV", "rows": ["O 85 (In2Ga) 1.57 -0.20 0.04", "O 109 (In3Zn) 2.51 -0.27 -0.05", "Zn 67 (4 O) 2.52 0.00 -0.23", "Zn 51 (4 O) 2.57 0.03 -0.53", "Zn 64 (5 O, was 4 O) 2.63 -0.16 -0.03", "In 1 (6 O, was 5 O) 2.85 -0.03 0.05", "In 36 (6 O) 2.89 -0.18 0.17", "Ga 47 (4 O) 2.95 -0.04 0.02", "O 79 (InGaZn) 2.99 -0.54 0.10", "O 122 (GaZn3, was GaZn2) 3.25 -0.30 -0.30", "O 136 (In2Zn2) 3.28 -0.06 -0.06", "O 151 (InGaZn2, was GaZn2) 3.39 0.35 -0.05", "O 125 (InGa2) 3.40 0.07 0.03", "O 144 (InGaZn2) 3.65 0.07 0.02", "Ga 40 (4 O) 3.77 -0.67 -0.13", "O 81 (In3) 3.79 -0.28 -0.13", "O 78 (In2Zn2) 3.80 0.17 -0.02", "Zn 50 (4 O) 3.95 -0.13 -0.03"]}, "initial-state_shifts_in_r²SCAN_of_the_cell's_95_O_other_than_a_hydroxyl's": {"mean_change_from_the_perfect_film_of_the_10_within_4_Å_eV": -0.04, "greatest_eV": {"here": 1.18, "at_the_same_sites_in_the_perfect_film": 1.08}, "number_over_+0.8_eV": {"here": 2, "at_the_same_sites_in_the_perfect_film": 2}}, "rough_addition_to_the_shifts_beside_the_defect_if_it_were_alone,_with_no_background_or_free_carriers,_as_a_point_charge_in_the_film's_calculated_static_permittivity_eV": -0.18, "mean_seconds_for_one_hole_on_16_vCPUs,_with_the_last_two_starting_from_r²SCAN's_orbitals": {"the start in PBEsol": 226, "r²SCAN": 363, "LAK": 413, "HSE06": 2281}, "run_times": ["r²SCAN ground state, with core levels and field gradients, in VASP, 2 runs (168 to 169 atoms): 593 to 779 s each on 16 vCPUs (Intel Xeon).", "single points with a core hole in r²SCAN, then LAK, then HSE06, in VASP, 3 runs (169 atoms): 2,200 to 3,854 s each on 16 vCPUs (AMD EPYC, Intel Xeon).", "LAK ground state, with core levels and field gradients, in VASP (169 atoms): 660 s on 16 vCPUs (Intel Xeon).", "HSE06 ground state, with core levels and field gradients, in VASP (169 atoms): 2,559 s on 16 vCPUs (Intel Xeon)."]}